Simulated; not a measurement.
{"formula": "NdPO4", "space_group": "P2_1/c", "property": "the electronic and static permittivities, Born charges and optical vibrations at Γ", "method": {"name": "the dielectric response, starting from the crystal as relaxed in RPBE", "program": "our DFT code", "run_in": "RPBE", "as_run": ["Our DFT code calculated the response to a field and the vibrations at Γ by perturbation theory in RPBE, for the relaxed crystal."], "by_quantity": ["birefringence: RPBE, of the electrons alone, at long wavelengths; in size", "refractive index: RPBE, of the electrons alone, at long wavelengths"], "in_general": "Perturbation theory gives the electronic permittivity and, except in most magnets, the Born charges. Where it can't take the ground state's functional, another stands in. Harmonic vibrations give the ions' part. Against measurements, r²SCAN's electronic permittivity was typically 5% off (HSE06's 2%), at worst 31% high or 66% low, and the top frequency 3%. Across 120 crystals, r²SCAN's static permittivity was typically 4% off below 20, and 21% above. Our DFT code gives the electrons' response and force constants. A repeat uses VASP. Our own scripts take slopes where runs give only forces or Berry phases, impose symmetry and sum rules, find the modes, and apply Gonze and Lee's formulas.", "caveats": ["Our PAW files hold the 4f electrons of Nd in the core, as those of a trivalent ion, so its 4f moments and levels are left out unless a method treats that shell by name."]}, "notes": ["Our DFT code calculated the response to a field and the vibrations at Γ by perturbation theory in RPBE, for the relaxed crystal."], "structure": {"cell": {"a": 6.501, "b": 7.133, "c": 8.299, "beta": 125.26}, "sites": [["Nd", "4e", 0.1929, 0.1564, 0.2889], ["P", "4e", 0.3066, 0.6594, 0.1977], ["O", "4e", 0.1178, 0.6712, 0.62], ["O", "4e", 0.1855, 0.5041, 0.2502], ["O", "4e", 0.3404, 0.5987, 0.0333], ["O", "4e", 0.4195, 0.2086, 0.1269]], "relaxed_in": "RPBE", "starting_structure": "a measured one from the Crystallography Open Database"}, "values": {"electronic_permittivity": 3.44, "static_permittivity": 13.4, "refractive_index": 1.856, "birefringence": 0.093, "lowest_optical_vibration_at_Γ_in_cm⁻¹": 78, "highest_vibration_at_Γ_without_the_longitudinal_shift_in_cm⁻¹": 1031, "highest_vibration_at_Γ_with_the_longitudinal_shift_in_cm⁻¹": 1105}, "notes_on_the_results": {"notes": ["Electronic permittivity ε∞, with the ions held: 3.34 along b, and from 3.32 to 3.67 in the plane of a and c, with a mean of 3.44. Well below the gap and above the vibrations, the mean gives a refractive index of 1.856, and the birefringence is 0.093.", "Born charges in e, as means over directions: Nd +4.14, P +3.52 (principal values +3.11, +3.29 and +4.15), O1 −1.93 (principal values −2.59, −1.67 and −1.51), O2 −1.93 (principal values −2.86, −1.90 and −1.01), O3 −1.93 (principal values −2.80, −1.84 and −1.16), O4 −1.88 (principal values −2.71, −1.93 and −1.00).", "Static permittivity, with the ions free and the cell held: 12.1 along b, and from 12.5 to 15.6 in the plane of a and c, with a mean of 13.4. Of the 9.94 that the ions add to the mean, 1.99 comes from the vibration at 146 cm⁻¹ (kinetic energy 47% O, 40% Nd and 13% P), 1.45 from that at 184 cm⁻¹ (62% O and 34% Nd) and 1.06 from that at 103 cm⁻¹ (74% Nd and 19% O). The lowest vibration that adds 0.1 or more is at 85 cm⁻¹ (87% Nd and 11% O), and adds 0.13. The polar vibrations' mean frequency, weighted by what each adds and taken over inverse squares, is 154 cm⁻¹.", "Optical vibrations at Γ, without the longitudinal shift, run from 78 to 1031 cm⁻¹, and number 69. The lowest one's kinetic energy is 90% Nd, and the highest one's 57% O and 42% P. With the field that a long polar wave brings, the highest frequency in any direction is 1105 cm⁻¹."]}, "run_times": {"this_calculation": ["Our DFT code, RPBE DFPT Γ-point phonons, permittivity and Born charges with their ground state (24 atoms, 36 k-points): 2.2 min on 16 vCPUs (AMD EPYC)."]}}